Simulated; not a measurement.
{"formula": "TlWF6", "space_group": "P-1", "property": "effective masses", "method": {"name": "r²SCAN+U without spin–orbit coupling or phonons, as the bare bands' conductivity masses, averaged over each edge's carriers at 300 K", "program": "The DFT code and BoltzTraP2 26.3.1"}, "notes": ["A carrier's mass is the harmonic mean over directions.", "The distance to the next band is the least at one k-point, among the states within 0.1 eV of the edge.", "A density-of-states mass is that of one band with both spins which would hold as many carriers.", "Spin–orbit coupling on its heavy atoms can change the masses markedly.", "The moments are held in their order, which a real crystal may have lost at 300 K. Another order, even of nearly the same energy, can halve or double a heavy mass.", "These masses can depend strongly on the U, and with the same U two codes differed by a quarter in one of our tests. Real carriers in such a crystal may hop as small polarons, which are left out.", "Coordinates of k are in the reciprocal axes of the conventional cell.", "The remaining notes are on the crystal's structure and ground state.", "The gap in r²SCAN+U may be too narrow, but a U on Mo or W can also open a gap in a crystal that is really a metal.", "The magnetic orders were compared without spin–orbit coupling, which is strong on W, and can change which is lowest.", "r²SCAN+U can choose the wrong magnetic order, or give one to a crystal that really has none.", "A U can give moments to a compound with one d electron that really has none, as it does the metal SrVO₃, and VO₂, whose ions really pair.", "With a U, an order of the d orbitals can distort a crystal far more than it really does."], "caution": "Some of these results are doubtful; see the notes after them.", "values": {"electron_mass_mₑ": 13, "electron_masses_by_direction_mₑ": {"at 8° from [1−10]": 9.4, "at 4° from [110]": 14, "at 9° from the normal to the ab plane": 20}, "electron_density_of_states_mass_mₑ": 10, "effective_density_of_conduction_states_at_300_K_per_cm3": 8.1e+20, "conduction_bottom_at": "zone-boundary point k = (0.5, 0, 0)", "distance_to_the_next_conduction_band_of_its_spin_eV": 0.01, "distance_to_the_conduction_bottom_of_the_other_spin_eV": 0.46, "hole_mass_mₑ": 12, "hole_masses_by_direction_mₑ": {"at 20° from [011]": 6.7, "at 22° from [11−1]": 16, "at 12° from [1−11]": 28}, "hole_density_of_states_mass_mₑ": 8.4, "effective_density_of_valence_states_at_300_K_per_cm3": 6.2e+20, "valence_top_at": "zone-boundary point k = (0.5, 0, −0.5)", "distance_to_the_next_valence_band_of_its_spin_eV": 2.34, "distance_to_the_valence_top_of_the_other_spin_eV": 2.23}, "structure": {"cell": {"a": 4.935, "b": 5.145, "c": 5.18, "alpha": 96.47, "beta": 96.01, "gamma": 96.83}, "sites": [["Tl", "1a", 0, 0, 0], ["W", "1h", 0.5, 0.5, 0.5], ["F", "2i", 0.185, 0.583, 0.2986], ["F", "2i", 0.3062, 0.1861, 0.5828], ["F", "2i", 0.4356, 0.7079, 0.8134]], "relaxed_in": "r²SCAN+U (U = 3 eV on W)", "starting_structure": "a calculated one, made by putting other elements into a structure from the Materials Project or the Crystallography Open Database and relaxing it with the learned potential PET-OMat"}, "ground_state": {"method": "r²SCAN+U", "program": "dft", "energy_above_hull_meV_per_atom": 0, "magnetic_order": "ferromagnetic", "kind_of_order_is_decided_in_this_method": false}, "notes_on_the_results": {"notes": ["HSE06 puts the conduction bottom at zone-boundary point k = (0, 0.5, 0), so the electrons' masses may differ from these.", "HSE06 puts the valence top at zone-boundary point k = (0, 0.5, 0), so the holes' masses may differ from these.", "The remaining notes are on the crystal's structure and ground state.", "The crystal's relaxation began in space group R-3 with 8 atoms in the primitive cell, and didn't keep that symmetry.", "The magnetic order is undecided, since the lowest states are too close to rank with confidence.", "The gap depends on the order: in r²SCAN+U and on the same k-points, another state, with opposed spins and no net moment, has a gap that is 0.07 eV wider."], "on_the_method": {"known_error": "We have no test on magnets or on bands as narrow as its electrons' and holes', whose masses depend strongly on the functional and the U, and whose real carriers often hop as small polarons."}}, "run_times": {"this_property": ["r²SCAN+U single point with band energies, 4 runs (8 atoms, 320 k-points, spin-polarised): from 15 s (bands at 313 k-points) to 19 s (bands at 220 k-points) on 16 vCPUs (AMD EPYC), summing to 68 s.", "BoltzTraP2, band interpolation and Boltzmann transport (8 atoms, 4 bands, 493 irreducible k-points): 6 s on 4 vCPUs (AMD EPYC).", "Together these used 19 vCPU-minutes."]}}